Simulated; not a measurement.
{"title": "an adsorbed TiI taking I from the terrace, and leaving as TiI₂, on Ti(0001) with 4 I on the cell's terrace", "sort": "a metal adatom's uptake of a ligand, and its desorption", "process": "chemical etching, by neutral molecules or atoms in a vacuum, with no ions, light or solvent", "equation": "*TiI + *I → TiI₂(g)", "notation": "A star marks an atom or group that is bound to the metal, and (g) one molecule in the gas. The adatom is written with every ligand that touches it, whether or not that also touches the terrace.", "surface": "Ti(0001), with one Ti adatom as *TiI, and 4 further I on the terrace in each cell (3.4 per nm²). A learned potential relaxed 240 arrangements, and DFT 3 of the lowest that have just those ligands on the adatom, a further I near it and a whole terrace. The lowest that kept those ligands and the terrace in DFT is used, and another form may be lower.", "series": [{"series": "A metal's adatom takes a ligand from the terrace and desorbs (the element that it takes: I; the atoms of that element that it already has: 1; its other ligands, which are O atoms: 0; the atoms of that element on the cell's terrace: 4)", "what_changes": "the metal and its face", "here": "Ti on Ti(0001)"}, {"series": "A metal's adatom takes a ligand from the terrace and desorbs (the metal and its face: Ti on Ti(0001); the atoms of that element that it already has: 1; its other ligands, which are O atoms: 0; the atoms of that element on the cell's terrace: 4)", "what_changes": "the element that it takes", "here": "I"}, {"series": "A metal's adatom takes a ligand from the terrace and desorbs (the metal and its face: Ti on Ti(0001); the element that it takes: I; its other ligands, which are O atoms: 0; the atoms of that element on the cell's terrace: 4)", "what_changes": "the atoms of that element that it already has", "here": 1}, {"series": "A metal's adatom takes a ligand from the terrace and desorbs (the metal and its face: Ti on Ti(0001); the element that it takes: I; the atoms of that element that it already has: 1; its other ligands, which are O atoms: 0)", "what_changes": "the atoms of that element on the cell's terrace", "here": 4}], "method": {"slab": "The slab was cut from the bulk crystal, with 4 atomic layers. The lowest 2 are held at the bulk's places. For this record DFT relaxed all but the 32 held atoms of the slab's 70 (Ti₆₅I₅), in a periodic cell of 11.71 by 11.71 Å at 120° (1.19 nm²) that is 22.5 Å high.", "dft": "Plane-wave PAW DFT, with a cutoff of 510 eV (around which the plane waves fade out), a 3×3 mesh of k-points centred on Γ, Gaussian smearing of 0.2 eV and a dipole correction. Each gas is one molecule in a box, at the same cutoff. Structures were converged on r²SCAN+rVV10's own forces, to 0.03 eV/Å unless a doubt says otherwise, by our optimiser, in which a learned potential only chooses the next point. Each energy is then a single point with a search for lower electronic states, magnetic ones included. That search keeps the metal's magnetic order.", "search": "Paths were searched with the potential PET-MAD (PET-MAD-S 1.6, learned from r²SCAN without spin), with D3(BJ) added. From 8 choices of reacting atoms it relaxed 383 poses with the bonds half made, tried to climb from 16 of them to saddles, and drove the bonds from 40 other starts, and found 51 paths, repeats included. The choices were of these sorts: with I pulled along the terrace; with I pulled off the terrace. 6 of the lowest paths were then tried in DFT. The record gives the lowest, preferring those without side reactions. Each saddle has a negative curvature in DFT, and was followed down on both sides. A lower path, or another reaction altogether, may exist. Beside those counts, a second search from 51 new starts, with another learned potential, offered DFT two further paths. The path leaves out a move of over 1 Å on the terrace. So a learned potential tried 178 hops, turns and uptakes, in search of a whole route, with any minima that the terrace's symmetry or an exchange of like atoms relates taken as one. DFT sized 3 routes, by a few steps of relaxation at new minima, and across the proposed modes of new saddles. DFT tried and failed to follow 2 routes to a sound product.", "zero_point_terms": "They are harmonic, from the vibrations of 8 atoms at and around the reacting bonds, with all the others held.", "warnings": "The optimiser's points go through the program's interface for dynamics, which can warn of a trajectory's energy whenever the search jumps to an unrelated structure. A real change of electronic state at a given structure shows against its single point, and is then listed as a doubt."}, "known_errors": ["This sort of step hasn't been checked against measurements. In a related check of 14 measured bonds of H, O, Cl and I atoms to metals, r²SCAN+rVV10 overbound by a mean 12% (28% in the four with a halogen), where RPBE erred by 5%.", "In 25 such steps whose site and path were searched again, from other seeds and harder, the barrier moved by a mean 0.09 eV (16%). It fell by 0.1 to 0.2 eV in four, and rose by 0.1 to 0.5 eV in six. ", "Energies are electronic ones, extrapolated to no smearing, with no zero-point, thermal or entropy terms and no spin–orbit coupling. They hold for this slab and coverage, and the slab's size wasn't varied for this case.", "The adatom stands for one that a step edge, an ion or earlier etching has supplied, and the cost of making it isn't included. Real metals often etch through a thicker reacted layer, or as dimers and trimers, which weren't calculated."], "doubts": ["The leaving molecule has an open shell, for which semilocal DFT without spin–orbit coupling is less sure. That bears only on the energies to the gas."], "reacting_bonds": {"mechanism_searched": "The adatom binds one more I, which may also stay bound to the terrace. The path ends at the adsorbed TiI₂, if that has a minimum, and the desorption is then given only as an energy.", "bonds_to_form": ["Ti65–I68"], "bonds_free_to_break_or_stay": ["Ti55–I68", "Ti51–I68", "Ti50–I68"]}, "outcome": "One saddle was found on the path. The step's largest rise is from the surface before the step to the products apart. The path's end is barely a minimum, and would hardly last. The barrier's saddle is that of the approach across the terrace, with the new bond's atoms still 4.0 Å apart. At the path's end the new ligand is on 3 terrace atoms.", "values": [{"quantity": "barrier", "definition": "The energy of the saddle less that of the surface before the step. The path itself starts 0.05 eV above the latter, and no saddle between those two was converged.", "eV": {"r²SCAN+rVV10": 0.05, "rev-vdW-DF2": -0.06, "RPBE": -0.02}, "zero_point_term_to_add_eV": {"r²SCAN+rVV10": 0.01}}, {"quantity": "reverse barrier", "definition": "The energy of the saddle less that of the path's end.", "eV": {"r²SCAN+rVV10": 0.02, "rev-vdW-DF2": 0.04, "RPBE": 0.09}, "agreement": "The slab's 2 methods with dispersion span 0.02 eV.", "zero_point_term_to_add_eV": {"r²SCAN+rVV10": 0.0}}, {"quantity": "largest rise", "definition": "Each method's own largest rise from one state to a later one, between the reactants and the products, among the states that it calculated. In r²SCAN+rVV10 it's from the surface before the step to the products apart.", "eV": {"r²SCAN+rVV10": 5.0, "rev-vdW-DF2": 5.58, "RPBE": 3.79}, "agreement": "The slab's 2 methods with dispersion span 0.58 eV, or 12% of r²SCAN+rVV10's value.", "zero_point_term_to_add_eV": {"r²SCAN+rVV10": -0.03}}, {"quantity": "reaction energy", "definition": "The energy of the products apart less that of the surface before the step. It's negative where the step releases energy. The surface after is the lowest of 3 relaxed forms.", "eV": {"r²SCAN+rVV10": 5.0, "rev-vdW-DF2": 5.47, "RPBE": 3.69}, "agreement": "The slab's 2 methods with dispersion agree on the sign, and span 0.47 eV, or 9% of r²SCAN+rVV10's value. RPBE, without dispersion, has the same sign as r²SCAN+rVV10.", "zero_point_term_to_add_eV": {"r²SCAN+rVV10": -0.03}}, {"quantity": "reaction energy before anything leaves", "definition": "The energy of the path's end less that of the surface before the step. The path's end may not be the adsorbed product's lowest form.", "eV": {"r²SCAN+rVV10": 0.03, "RPBE": -0.1}, "zero_point_term_to_add_eV": {"r²SCAN+rVV10": 0.0}}, {"quantity": "desorption energy of what leaves", "definition": "The energy of the products apart less that of the path's end. It includes the surface's relaxation afterwards, and no barrier to it was searched for. The path's end may not be the adsorbed product's lowest form.", "eV": {"r²SCAN+rVV10": 4.97, "rev-vdW-DF2": 5.58, "RPBE": 3.79}, "agreement": "The slab's 2 methods with dispersion agree on the sign, and span 0.61 eV, or 12% of r²SCAN+rVV10's value. RPBE, without dispersion, has the same sign as r²SCAN+rVV10.", "zero_point_term_to_add_eV": {"r²SCAN+rVV10": -0.03}}, {"quantity": "reaction energy to the lowest adsorbed product found"}, {"quantity": "desorption energy from the lowest adsorbed product found", "definition": "The energy of the products apart less that of this adsorbed product. No barrier to it was searched for.", "eV": {"r²SCAN+rVV10": 5.11, "rev-vdW-DF2": 5.69, "RPBE": 3.84}, "agreement": "The slab's 2 methods with dispersion agree on the sign, and span 0.58 eV, or 11% of r²SCAN+rVV10's value. RPBE, without dispersion, has the same sign as r²SCAN+rVV10."}], "rate_constants": {"about": "log₁₀ of rates in s⁻¹ over one saddle at one site, by harmonic transition-state theory. Each takes its method's energies, and r²SCAN+rVV10's quantum vibrations of the atoms that the zero-point terms cover, with those under 50 cm⁻¹ raised to that. The spread is that of the methods with dispersion. It isn't the whole error, since tunnelling, other paths, anharmonic motion and the other atoms' entropy are left out. None is given where a barrier is too low for the theory, or from a molecule that the method binds by under 3kT. They haven't been checked against measurements, and aren't rates of growth or etching.", "tables": [{"of": "From the surface before the step over the saddle. The products lie above this saddle, so the whole step can be far slower.", "rates": [{"celsius": 25, "log10_per_second": {"r²SCAN+rVV10": 10.9, "rev-vdW-DF2": null, "RPBE": null}}, {"celsius": 250, "log10_per_second": {"r²SCAN+rVV10": 11.3, "rev-vdW-DF2": null, "RPBE": null}}, {"celsius": 600, "log10_per_second": {"r²SCAN+rVV10": 11.5, "rev-vdW-DF2": null, "RPBE": null}}]}, {"of": "Backwards from the path's end over the saddle.", "rates": [{"celsius": 25, "log10_per_second": {"r²SCAN+rVV10": null, "rev-vdW-DF2": 11.4, "RPBE": 10.7}}, {"celsius": 250, "log10_per_second": {"r²SCAN+rVV10": null, "rev-vdW-DF2": 11.7, "RPBE": 11.3}}, {"celsius": 600, "log10_per_second": {"r²SCAN+rVV10": null, "rev-vdW-DF2": 11.9, "RPBE": 11.6}}]}]}, "notes": ["In the surface after the step the other adsorbed I atoms are in the lowest arrangement that was relaxed for this record, so the energies to the gas include their rearranging.", "rev-vdW-DF2's values are less sure, since the program warned of the saddle, the path's end and the surface after the step (unconfirmed state).", "In rev-vdW-DF2 the atoms' moments differ much from r²SCAN+rVV10's in the surface before the step, the saddle, the path's end and the surface after the step.", "In RPBE the atoms' moments differ much from r²SCAN+rVV10's in the surface before the step, the saddle, the path's end and the surface after the step."], "states": {"about": "All of these are r²SCAN+rVV10's, unless a key names another method. An atom's number is its place in the cell, and a bonded neighbour is any atom within about 1.3 times the sum of the covalent radii, which at a saddle can be a mere contact. Energies count from the surface before the step, with any arriving gas far away. An imaginary wavenumber is from DFT's curvature along a direction that the optimiser's model gave, so its size is a lower limit. Bader's charges are left out where their basins were doubtful, and on a slab with covalent bonds between like atoms, where their signs can mislead. Löwdin's are on another scale, and are too positive by the electrons that their orbitals miss, as their mean shows. Atoms' moments are Hirshfeld's. Where a molecule has no bound empty level, its LUMO is a state of its box. A d band's centre is taken from 10 eV below the Fermi level to 5 eV above. The dipole is the whole cell's, and is positive where its positive end is on top.", "in_order": [{"state": "the surface before the step", "is": "a minimum", "energy_eV": 0.0, "lengths_Å": {"Ti65–I68": 4.46, "Ti55–I68": 2.87, "Ti51–I68": 2.88, "Ti50–I68": 2.88}, "bonded_neighbours_Å": {"Ti50": "9 Ti at 2.83 to 3.12, I68 2.88", "Ti51": "9 Ti at 2.75 to 3.10, I68 2.88", "Ti55": "10 Ti at 2.72 to 3.33, I68 2.87", "Ti65": "Ti60 2.31, Ti64 3.08, Ti59 3.12, Ti55 3.33, Ti61 3.38, I66 3.00", "I68": "Ti55 2.87, Ti51 2.88, Ti50 2.88"}, "loewdin_charges_e": {"Ti50": 0.3, "Ti51": 0.23, "Ti55": 0.25, "Ti65": 0.33, "I68": -0.23, "mean of all atoms": 0.16}, "moments_muB": {"cell": 10.45, "Ti50": -1.04, "Ti51": -1.08, "Ti55": -0.82, "Ti65": 1.52, "I68": -0.13}, "work_function_eV": 3.65, "d_band_centres_from_the_fermi_level_eV": {"Ti50": 0.85, "Ti51": 0.97, "Ti55": 1.01, "Ti65": 1.19}, "cell's_moment_by_method_muB": {"r²SCAN+rVV10": 10.4, "rev-vdW-DF2": 9.8, "RPBE": 11.5}, "dipole_e_Å": 0.29}, {"state": "the path's start", "is": "a minimum", "energy_eV": 0.05, "lengths_Å": {"Ti65–I68": 4.22, "Ti55–I68": 2.82, "Ti51–I68": 2.81, "Ti50–I68": 3.1}, "other_bonds_since_the_reactants": "Ti49–I70 formed, and Ti56–I70 and Ti64–I67 parted"}, {"state": "the saddle", "is": "a saddle", "energy_eV": 0.05, "lengths_Å": {"Ti65–I68": 3.96, "Ti55–I68": 2.85, "Ti51–I68": 2.84, "Ti50–I68": 3.58}, "angles_deg": {"Ti55–I68–Ti65": 56, "Ti51–I68–Ti65": 113, "Ti50–I68–Ti65": 106}, "imaginary_wavenumber_per_cm": 18, "bonded_neighbours_Å": {"Ti50": "9 Ti at 2.75 to 3.26, I67 2.79", "Ti51": "9 Ti at 2.74 to 3.21, I68 2.84", "Ti55": "10 Ti at 2.71 to 3.33, I68 2.85", "Ti65": "Ti60 2.29, Ti64 3.05, Ti59 3.12, Ti61 3.26, Ti55 3.33, I66 2.96", "I68": "Ti51 2.84, Ti55 2.85, Ti56 3.02"}, "loewdin_charges_e": {"Ti50": 0.24, "Ti51": 0.2, "Ti55": 0.23, "Ti65": 0.33, "I68": -0.22, "mean of all atoms": 0.16}, "moments_muB": {"cell": 11.01, "Ti50": -0.8, "Ti51": -0.99, "Ti55": -0.87, "Ti65": 1.41, "I68": -0.12}, "work_function_eV": 3.61, "dipole_e_Å": 0.32, "other_bonds_since_the_reactants": "Ti49–I70, Ti50–I67, Ti56–I68 and Ti62–I67 formed, and Ti56–I70 and Ti64–I67 parted"}, {"state": "the path's end", "is": "a minimum", "energy_eV": 0.03, "lengths_Å": {"Ti65–I68": 2.97, "Ti55–I68": 2.9, "Ti51–I68": 3.18, "Ti50–I68": 4.25}, "bonded_neighbours_Å": {"Ti50": "9 Ti at 2.72 to 3.24, I67 2.79", "Ti51": "9 Ti at 2.78 to 3.05, I68 3.18", "Ti55": "10 Ti at 2.71 to 3.05, I68 2.90", "Ti65": "Ti60 2.28, Ti55 3.04, Ti59 3.05, Ti64 3.31, Ti56 3.33, I66 2.95, I68 2.97", "I68": "Ti55 2.90, Ti56 2.91, Ti65 2.97, Ti51 3.18"}, "loewdin_charges_e": {"Ti50": 0.2, "Ti51": 0.23, "Ti55": 0.23, "Ti65": 0.4, "I68": -0.22, "mean of all atoms": 0.16}, "moments_muB": {"cell": 10.32, "Ti50": -0.98, "Ti51": -1.13, "Ti55": -0.72, "Ti65": 1.08}, "work_function_eV": 3.68, "dipole_e_Å": 0.27, "other_bonds_since_the_reactants": "Ti49–I70, Ti50–I67, Ti56–I68 and Ti62–I67 formed, and Ti56–I70 and Ti64–I67 parted"}, {"state": "the surface after the step", "is": "a minimum", "bonded_neighbours_Å": {"Ti50": "9 Ti at 2.76 to 2.94", "Ti51": "9 Ti at 2.76 to 2.94", "Ti55": "9 Ti at 2.76 to 2.97"}, "loewdin_charges_e": {"Ti50": 0.2, "Ti51": 0.2, "Ti55": 0.22, "mean of all atoms": 0.17}, "moments_muB": {"cell": 3.93, "Ti50": -1.36, "Ti51": -1.36, "Ti55": -1.36}, "work_function_eV": 3.91, "cell's_moment_by_method_muB": {"r²SCAN+rVV10": 3.9, "rev-vdW-DF2": 5.7, "RPBE": 3.9}}, {"state": "the leaving gas", "is": "a molecule of TiI₂", "lengths_Å": {"Ti65–I68": 2.59}, "bonded_neighbours_Å": {"Ti65": "I68 2.59, I66 2.59", "I68": "Ti65 2.59"}, "bader_charges_e": {"Ti65": 1.23, "I68": -0.62}, "loewdin_charges_e": {"Ti65": 0.87, "I68": -0.38, "mean of all atoms": 0.04}, "moments_muB": {"molecule": 2.0, "Ti65": 2.05}, "homo_lumo_gap_eV": {"r²SCAN+rVV10": 1.52}}]}, "structures": {"about": "Positions in Å of the reacting groups and the atoms that hold them, with the vacuum along +z. The minima and saddles are r²SCAN+rVV10's. The slab is periodic in its plane, so two bonded atoms may be printed a cell apart.", "the path's start": "Ti50 0.00 3.45 13.15; Ti51 -1.56 5.95 12.85; Ti55 1.60 6.05 13.00; Ti56 0.11 8.44 13.19; Ti59 4.31 5.99 12.99; Ti60 2.92 8.45 12.53; Ti61 4.40 10.84 13.02; Ti63 7.27 5.97 12.98; Ti64 5.71 8.48 12.98; Ti65 3.23 8.30 14.80; I66 5.72 6.84 15.40; I68 -0.10 5.73 15.24", "the saddle": "Ti50 0.10 3.50 13.01; Ti51 -1.57 5.99 12.87; Ti55 1.64 6.02 13.01; Ti56 0.15 8.40 13.15; Ti59 4.35 5.98 13.02; Ti60 2.94 8.42 12.51; Ti61 4.38 10.78 12.94; Ti63 7.32 5.94 12.97; Ti64 5.71 8.46 12.95; Ti65 3.27 8.33 14.77; I66 5.76 6.86 15.40; I68 -0.08 6.27 15.27", "the path's end": "Ti50 0.12 3.46 12.91; Ti51 -1.47 5.97 12.98; Ti55 1.57 5.99 13.01; Ti56 0.13 8.47 13.05; Ti59 4.29 5.97 12.99; Ti60 2.90 8.39 12.52; Ti61 4.37 10.79 12.97; Ti63 7.32 5.96 13.00; Ti64 5.71 8.43 13.01; Ti65 2.94 8.04 14.78; I66 5.56 6.86 15.45; I68 0.31 6.85 15.47"}, "notes_on_the_results": {"doubts": ["This slab's lowest state is magnetic in r²SCAN+rVV10, and more weakly so in RPBE, which wasn't checked against a measurement."]}, "run_times": ["search for an adatom's site with the learned potential PET-MAD and D3(BJ), 2 runs (70 atoms): 339 to 366 s each on 16 vCPUs (Intel Xeon).", "r²SCAN+rVV10 relaxation, with the learned potential PET-MAD choosing the steps, 14 runs (67 to 70 atoms): 491 to 1,581 s each on 32 vCPUs (AMD EPYC, AMD EPYC 9755, Intel Xeon, Intel Xeon 6975P-C).", "r²SCAN+rVV10 single point, with a search for lower electronic states, 14 runs (67 to 70 atoms): 375 to 938 s each on 32 vCPUs (AMD EPYC, AMD EPYC 9755, Intel Xeon).", "r²SCAN+rVV10 relaxations of a molecule in the DFT code, from several shapes and spins (3 atoms): 718 s on 8 vCPUs (Intel Xeon).", "starts for a second search with the learned potential PET-MAD and D3(BJ), 2 runs (70 atoms): 161 s each on 8 vCPUs (Intel Xeon).", "searches for saddles and their ends with a learned potential, and not DFT, 7 runs (70 atoms): 7 to 66 s each on one shared H100.", "single points on a second search's paths with the learned potential PET-MAD and D3(BJ), 2 runs (70 atoms): 48 to 50 s each on 4 vCPUs (Intel Xeon).", "search for the step's paths with the learned potential PET-MAD and D3(BJ), 2 runs (70 atoms): 883 to 1,117 s each on 16 vCPUs (AMD EPYC).", "r²SCAN+rVV10 search for saddles and their ends in the DFT code, with the learned potential PET-MAD choosing the steps, 3 runs (70 atoms): 3,480 to 9,158 s each on 32 vCPUs (AMD EPYC 9755, Intel Xeon, Intel Xeon 6975P-C).", "relaxations with the learned potential PET-MAD and D3(BJ) (67 atoms): 258 s on 8 vCPUs (AMD EPYC).", "r²SCAN+rVV10 relaxation of a molecule in the DFT code, with the learned potential PET-MAD choosing the steps, 2 runs (3 atoms): 69 to 207 s each on 8 vCPUs (AMD EPYC).", "r²SCAN+rVV10 single point of a molecule in the DFT code, with a search for lower electronic states, 2 runs (3 atoms): 85 to 100 s each on 8 vCPUs (AMD EPYC, AMD EPYC 9755).", "rev-vdW-DF2 single point of a molecule in the DFT code, with a search for lower electronic states (3 atoms): 93 s on 8 vCPUs (Intel Xeon).", "RPBE single point of a molecule in the DFT code, with a search for lower electronic states (3 atoms): 64 s on 8 vCPUs (Intel Xeon).", "rev-vdW-DF2 single point, with a search for lower electronic states, 2 runs (70 atoms): 511 to 531 s each on 32 vCPUs (AMD EPYC 9755, Intel Xeon).", "RPBE single point, with a search for lower electronic states, 2 runs (70 atoms): 388 to 727 s each on 32 vCPUs (AMD EPYC 9755, Intel Xeon).", "rev-vdW-DF2 single points on 3 structures in the DFT code, with a search for lower electronic states (70 atoms): 4,440 s on 32 vCPUs (Intel Xeon).", "RPBE single points on 3 structures in the DFT code, with a search for lower electronic states (70 atoms): 1,106 s on 32 vCPUs (AMD EPYC 9755).", "r²SCAN+rVV10 force constants by finite differences in the DFT code, 4 runs (67 to 70 atoms): 1,061 to 2,608 s each on 32 vCPUs (AMD EPYC, AMD EPYC 9755, Intel Xeon).", "r²SCAN+rVV10 force constants by finite differences in the DFT code (3 atoms): 568 s on 8 vCPUs (Intel Xeon).", "relaxations with a learned potential, and not DFT (70 atoms): 1 s on one shared H100.", "r²SCAN+rVV10 rough relaxation of a proposed saddle across its mode in the DFT code, with the learned potential PET-MAD choosing the steps, 4 runs (70 atoms): 483 to 642 s each on 32 vCPUs (AMD EPYC 9755, Intel Xeon 6975P-C).", "r²SCAN+rVV10 rough relaxation of a proposed minimum in the DFT code, with the learned potential PET-MAD choosing the steps (70 atoms): 704 s on 32 vCPUs (AMD EPYC 9755)."]}